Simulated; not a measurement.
{"material": "amorphous SiO₂/largely crystalline HfO₂ with an oxide layer of 50% Dy and 50% Gd, at 3.6×10¹⁴ cations/cm²", "family": "thinner and thicker dipole layers between amorphous silica and largely crystalline hafnia", "design": {"dopant": "Dy", "codopant": "Gd", "share": 50, "cations": 4}, "added_cations_1e14_per_cm2": {"Dy": 1.81, "Gd": 1.81}, "method": "Learned potentials made this structure. NEP89 quenched the two films, and PET-MAD relaxed them, and then, with every mass set to 25 u, melted the middle of the stack at 5000 K, held it at 3200 K for 4.5 ps, cooled it to 1400 K in 9 ps and then to 100 K, and relaxed it. r²SCAN in VASP at 420 eV (PAW, Γ point, dipole correction) then relaxed it for up to 12 steps, towards 0.12 eV/Å. Atoms tagged 0 stayed where the potentials put them, and those tagged 2 moved as one body. A threshold shift is the vacuum step of a blank, which is the same stack with a layer of HfO₂, less this stack's. The learned potential is poor for open 4f shells, so it melted Y in place of Dy, and only the DFT relaxation tells the two apart. There Dy is trivalent, with its 4f electrons held in the core, so their levels are left out of the gap. The learned potential is poor for open 4f shells, so it melted Y in place of Gd, and only the DFT relaxation tells the two apart. There Gd is trivalent, with its 4f electrons held in the core, so their levels are left out of the gap. Our DFT code has no PAW file of Eu, Gd or Yb with 4f in the core, so VASP calculated these cells. The undoped ones are our DFT code's. The blank's layer has as many cations as this one. What HSE06 adds to the blank is taken from a blank with eight. No cell was tested for whether bonds still join the silica to the hafnia.", "check_against_measurements": "At this dose the method failed its check. With La, Al and Y, mean shifts from the blank were 0.165 V off, where predicting no shift gives 0.166, though the three came out in the measured order. From the stack with no layer, which wasn't the check's zero, they were 0.05 V off. The measured values were interpolated or scaled from other doses, and the other elements and quantities are unchecked at this one. Measured with Dy alone, in other stacks: about −0.25 V from a 1 nm cap, of which an unknown share reached the interface (Van Elshocht et al., Journal of Vacuum Science and Technology B 27, 209, 2009). Measured with Gd alone, in other stacks: about −0.35 V from a cap of unknown dose, though +0.11 V without the gate's silicon overlayer (Caraveo-Frescas et al., Applied Physics Letters, 2012).", "limits": "There is no silicon channel, gate metal or fixed charge, and the layer was put at the interface by hand. The potentials have no explicit long-range electrostatics. PET-MAD's energies favour large dipoles more than r²SCAN's do, so it probably exaggerates differences between layers. The slab's free faces can set its gap. The melt's height is fixed by an assumed volume for each oxide, which the added thickness mostly repeats.", "note": "This is one small glass. Its step scatters from glass to glass by 0.6 to 1.2 V, depending on the layer, so only the mean of many is a prediction. A state's shares are of its weight inside VASP's PAW spheres, and another division would give other shares.", "caution": "Some of these results are doubtful; see the notes after them.", "zero_of_the_shifts": "The blank only adds HfO₂ to HfO₂, which should shift nothing, yet its vacuum step lies 0.21 ± 0.05 V from that of the stack with no layer, for an unknown cause. So the zero of these shifts is unsure by about that much, and those from the blank were mostly more negative than the measured ones.", "threshold_shift_of_all_cells_V": {"mean": -0.305, "standard_error": 0.072, "cells": 127, "mean_from_the_stack_with_no_layer": -0.09}, "r2SCAN": {"vacuum_step_hafnia_less_silica_eV": -0.511, "slab_gap_eV": 4.521, "highest_filled_state_shares": {"Si": 0.0, "O": 0.95, "Hf": 0.05, "Dy": 0.0, "Gd": 0.0}, "lowest_empty_state_shares": {"Si": 0.06, "O": 0.24, "Hf": 0.5, "Dy": 0.09, "Gd": 0.11}, "threshold_shift_V": -1.075, "largest_force_left_eV_per_angstrom": 0.162, "dopants": {"Dy": {"effective_coordination_number": 4.26, "oxygen_bond_angstrom": 2.175, "share_of_its_oxygens_on_Si": 0.67, "share_of_its_oxygens_on_Hf": 0.56}, "Gd": {"effective_coordination_number": 5.44, "oxygen_bond_angstrom": 2.307, "share_of_its_oxygens_on_Si": 0.6, "share_of_its_oxygens_on_Hf": 0.6}}, "Si_O_Si_bridges": 41, "oxygens_on_one_Si": 14, "O_O_bonds": 0}, "structure_from_the_learned_potentials": {"cell_angstrom": [10.5, 10.5, 28.0], "elements": "Si Si Si Si O Si O O O O O O O O Si O Si O O O O Si Si O Si O Si Si O Si O Si O O Si O O Si Si O Si O O O Si O Si O O O O O O O O Si O O O Si O O O O O O Si O O O Si O O O O Hf Hf Hf O O Hf O Hf O Hf O O Hf O O Hf Hf O O Hf Hf O O Hf Hf O O O O Hf O O Hf O Hf O O Hf O O O O O O O Hf O O O O Hf Hf O O O O O Hf Hf O O O O O O O O Hf Hf Dy O O Dy Gd O O O Gd O", "tags": "1011010101001010100110011001000000101001000111001101111100101101010111101222222221111221111221211111112211122121212122121112112122111222121222221111111111", "positions_angstrom": [[4.534, 7.425, 15.057], [0.029, 0.477, 6.258], [4.064, 1.205, 11.079], [1.302, 1.026, 9.868], [0.359, 4.674, 5.619], [8.897, 1.602, 10.432], [9.82, 3.483, 7.641], [8.228, 1.608, 11.884], [0.684, 6.24, 7.829], [7.071, 1.47, 14.336], [0.181, 1.954, 5.607], [3.672, 9.9, 7.91], [0.096, 7.467, 10.013], [10.15, 7.222, 5.63], [4.414, 3.888, 9.544], [7.643, 7.976, 5.708], [10.343, 6.085, 9.196], [6.54, 6.491, 7.506], [8.519, 3.264, 5.338], [4.481, 10.29, 10.374], [1.334, 8.994, 11.849], [5.299, 6.483, 8.518], [2.772, 0.63, 7.309], [1.61, 3.988, 12.423], [8.411, 1.761, 13.5], [7.267, 3.893, 7.56], [9.726, 9.904, 8.779], [1.825, 4.895, 11.093], [4.418, 3.445, 8.01], [9.18, 8.419, 6.135], [9.658, 9.838, 5.459], [4.358, 3.107, 6.439], [4.987, 6.878, 5.427], [2.139, 1.494, 8.537], [6.821, 5.84, 14.146], [1.559, 10.446, 6.467], [5.809, 7.108, 14.074], [0.732, 6.16, 6.199], [6.57, 6.749, 5.918], [5.207, 7.993, 9.157], [3.713, 6.039, 6.09], [9.44, 8.628, 7.754], [3.912, 6.239, 7.694], [4.761, 2.523, 10.382], [4.032, 9.118, 9.303], [1.99, 6.466, 11.499], [8.556, 4.02, 8.515], [9.779, 0.637, 7.703], [4.297, 1.359, 12.67], [7.98, 6.15, 15.367], [2.232, 6.563, 5.697], [0.019, 1.855, 10.395], [5.361, 5.241, 9.603], [9.578, 0.726, 13.937], [8.314, 2.961, 9.722], [9.586, 6.609, 15.351], [7.074, 5.351, 5.267], [8.817, 5.601, 8.838], [7.723, 5.628, 12.84], [9.993, 3.36, 6.03], [6.048, 4.552, 14.798], [2.411, 1.276, 11.037], [3.708, 4.437, 5.742], [0.703, 10.03, 9.484], [3.584, 1.677, 6.35], [0.358, 4.928, 10.294], [7.146, 3.866, 5.936], [2.955, 4.345, 10.103], [2.733, 8.264, 9.732], [8.645, 0.075, 9.82], [1.53, 7.898, 10.747], [5.812, 2.971, 5.706], [0.776, 5.289, 19.049], [0.741, 6.651, 22.68], [7.745, 6.651, 22.672], [4.244, 0.032, 21.202], [5.994, 2.696, 22.303], [7.744, 0.034, 21.204], [5.994, 4.167, 20.91], [9.496, 6.696, 20.717], [9.493, 2.696, 22.309], [7.709, 2.592, 18.05], [4.418, 9.49, 17.453], [9.834, 0.017, 17.101], [0.346, 0.893, 15.374], [5.995, 6.695, 20.717], [9.495, 4.167, 20.918], [4.424, 4.283, 16.394], [9.702, 2.387, 16.446], [4.162, 2.768, 17.96], [0.952, 9.315, 17.613], [7.744, 5.282, 21.199], [7.74, 3.844, 22.73], [2.828, 8.197, 17.633], [0.744, 5.284, 21.205], [2.55, 2.432, 13.627], [4.293, 0.262, 19.111], [5.617, 0.613, 16.871], [0.638, 3.971, 16.761], [2.606, 1.624, 18.614], [4.175, 5.653, 19.093], [0.905, 2.636, 18.302], [2.491, 1.447, 20.72], [2.493, 9.42, 20.919], [9.442, 1.444, 18.412], [0.798, 0.208, 19.14], [3.131, 7.167, 14.359], [0.742, 0.034, 21.205], [5.996, 1.444, 20.719], [5.924, 6.356, 18.412], [2.49, 6.698, 20.721], [5.779, 8.285, 18.132], [4.244, 5.283, 21.201], [7.745, 5.936, 19.093], [4.246, 6.649, 22.675], [2.471, 4.987, 16.982], [9.493, 9.418, 20.913], [4.245, 3.842, 22.728], [4.716, 6.452, 16.395], [5.995, 9.416, 20.913], [6.126, 1.54, 18.569], [7.72, 0.339, 19.095], [9.868, 7.392, 16.738], [0.743, 1.402, 22.68], [4.015, 2.762, 14.993], [9.634, 6.421, 18.571], [2.494, 2.696, 22.305], [1.333, 2.816, 15.182], [7.742, 9.093, 22.73], [0.741, 9.094, 22.731], [0.686, 7.776, 18.869], [9.41, 4.798, 17.415], [2.391, 6.458, 18.552], [2.493, 7.946, 22.306], [4.244, 9.091, 22.729], [0.744, 3.844, 22.733], [0.905, 9.414, 15.606], [7.744, 1.401, 22.679], [10.39, 5.168, 15.139], [4.243, 1.4, 22.674], [2.494, 4.169, 20.916], [9.493, 1.447, 20.723], [5.994, 7.945, 22.303], [9.493, 7.945, 22.303], [1.494, 8.43, 13.857], [2.507, 0.286, 17.149], [10.051, 7.26, 13.943], [5.16, 0.776, 14.703], [7.893, 3.772, 16.143], [6.105, 4.545, 17.394], [4.644, 9.059, 15.419], [8.857, 3.28, 13.86], [9.75, 4.989, 12.955], [1.953, 0.646, 13.991]]}, "structure_after_r2SCAN": {"cell_angstrom": [10.5, 10.5, 28.0], "elements": "Si Si Si Si O Si O O O O O O O O Si O Si O O O O Si Si O Si O Si Si O Si O Si O O Si O O Si Si O Si O O O Si O Si O O O O O O O O Si O O O Si O O O O O O Si O O O Si O O O O Hf Hf Hf O O Hf O Hf O Hf O O Hf O O Hf Hf O O Hf Hf O O Hf Hf O O O O Hf O O Hf O Hf O O Hf O O O O O O O Hf O O O O Hf Hf O O O O O Hf Hf O O O O O O O O Hf Hf Dy O O Dy Gd O O O Gd O", "tags": "1011010101001010100110011001000000101001000111001101111100101101010111101222222221111221111221211111112211122121212122121112112122111222121222221111111111", "positions_angstrom": [[4.621, 7.48, 15.054], [0.029, 0.477, 6.258], [4.089, 1.201, 11.091], [1.312, 1.016, 9.875], [0.359, 4.674, 5.619], [8.902, 1.594, 10.44], [9.82, 3.483, 7.641], [8.256, 1.581, 11.904], [0.684, 6.24, 7.829], [7.167, 1.649, 14.399], [0.181, 1.954, 5.607], [3.672, 9.9, 7.91], [0.107, 7.455, 10.016], [10.15, 7.222, 5.63], [4.438, 3.888, 9.542], [7.643, 7.976, 5.708], [10.354, 6.073, 9.202], [6.54, 6.491, 7.506], [8.519, 3.264, 5.338], [4.506, 10.29, 10.373], [1.352, 8.999, 11.847], [5.299, 6.483, 8.518], [2.772, 0.63, 7.309], [1.716, 3.957, 12.4], [8.499, 1.814, 13.507], [7.267, 3.893, 7.56], [9.726, 9.904, 8.779], [1.865, 4.879, 11.078], [4.418, 3.445, 8.01], [9.18, 8.419, 6.135], [9.658, 9.838, 5.459], [4.358, 3.107, 6.439], [4.987, 6.878, 5.427], [2.139, 1.494, 8.537], [6.868, 5.864, 14.113], [1.559, 10.446, 6.467], [5.879, 7.149, 14.052], [0.732, 6.16, 6.199], [6.57, 6.749, 5.918], [5.214, 7.994, 9.15], [3.713, 6.039, 6.09], [9.44, 8.628, 7.754], [3.912, 6.239, 7.694], [4.769, 2.529, 10.386], [4.043, 9.119, 9.308], [1.982, 6.452, 11.504], [8.556, 4.02, 8.515], [9.779, 0.637, 7.703], [4.342, 1.354, 12.679], [8.056, 6.141, 15.31], [2.232, 6.563, 5.697], [0.026, 1.84, 10.402], [5.394, 5.235, 9.593], [9.612, 0.738, 13.987], [8.326, 2.953, 9.721], [9.65, 6.631, 15.353], [7.074, 5.351, 5.267], [8.817, 5.601, 8.838], [7.744, 5.642, 12.79], [9.993, 3.36, 6.03], [6.088, 4.59, 14.78], [2.438, 1.25, 11.022], [3.708, 4.437, 5.742], [0.709, 10.023, 9.474], [3.584, 1.677, 6.35], [0.39, 4.908, 10.279], [7.146, 3.866, 5.936], [2.985, 4.382, 10.061], [2.75, 8.255, 9.744], [8.638, 0.071, 9.812], [1.541, 7.893, 10.756], [5.812, 2.971, 5.706], [0.944, 5.344, 19.044], [0.913, 6.686, 22.654], [7.916, 6.686, 22.647], [4.416, 0.067, 21.176], [6.165, 2.732, 22.277], [7.916, 0.069, 21.178], [6.165, 4.202, 20.884], [9.668, 6.73, 20.691], [9.665, 2.731, 22.283], [7.857, 2.631, 18.057], [4.588, 9.536, 17.447], [10.006, 0.069, 17.131], [0.426, 0.928, 15.381], [6.167, 6.73, 20.691], [9.666, 4.202, 20.893], [4.551, 4.33, 16.388], [9.846, 2.424, 16.457], [4.318, 2.803, 17.944], [1.16, 9.387, 17.621], [7.916, 5.317, 21.174], [7.912, 3.879, 22.704], [3.012, 8.257, 17.68], [0.916, 5.319, 21.179], [2.627, 2.454, 13.66], [4.471, 0.307, 19.099], [5.79, 0.648, 16.866], [0.775, 4.01, 16.761], [2.774, 1.664, 18.606], [4.333, 5.689, 19.079], [1.085, 2.674, 18.275], [2.662, 1.482, 20.694], [2.664, 9.455, 20.893], [9.585, 1.492, 18.413], [0.986, 0.256, 19.13], [3.206, 7.248, 14.36], [0.914, 0.069, 21.18], [6.167, 1.479, 20.694], [6.085, 6.389, 18.418], [2.662, 6.733, 20.696], [5.917, 8.303, 18.107], [4.416, 5.318, 21.175], [7.9, 5.96, 19.083], [4.417, 6.684, 22.649], [2.606, 5.02, 16.966], [9.664, 9.454, 20.888], [4.416, 3.877, 22.702], [4.811, 6.495, 16.379], [6.166, 9.451, 20.887], [6.291, 1.57, 18.57], [7.889, 0.383, 19.08], [9.865, 7.418, 16.733], [0.915, 1.436, 22.654], [4.107, 2.773, 15.01], [9.778, 6.453, 18.554], [2.665, 2.731, 22.28], [1.43, 2.846, 15.182], [7.914, 9.128, 22.704], [0.912, 9.129, 22.705], [0.842, 7.798, 18.78], [9.566, 4.82, 17.429], [2.552, 6.495, 18.54], [2.664, 7.981, 22.281], [4.416, 9.126, 22.703], [0.916, 3.879, 22.707], [1.024, 9.461, 15.629], [7.916, 1.436, 22.653], [10.479, 5.2, 15.143], [4.415, 1.435, 22.648], [2.666, 4.204, 20.89], [9.665, 1.482, 20.697], [6.166, 7.98, 22.277], [9.664, 7.98, 22.277], [1.543, 8.471, 13.868], [2.702, 0.327, 17.143], [10.117, 7.291, 13.941], [5.284, 0.848, 14.734], [8.017, 3.784, 16.117], [6.234, 4.6, 17.378], [4.765, 9.108, 15.423], [9.032, 3.316, 13.791], [9.817, 5.111, 12.908], [1.978, 0.683, 13.965]]}, "notes_on_the_results": {"known_limit": "Where our DFT code holds a lanthanide's 4f shell in the core, it uses pslibrary's PAW files with an added f projector. That projector was set by agreement with VASP, so a repeat in VASP isn't wholly independent. "}, "run_times": ["melt and quench of 2 cells with the learned potential PET-MAD, 64 runs (154 atoms): 1,922 to 4,210 s each on 4 vCPUs (AMD EPYC, Intel Xeon).", "r²SCAN relaxation in VASP, 128 runs (154 atoms): 624 to 10,352 s each on 16 vCPUs (AMD EPYC, Intel Xeon).", "HSE06 single point in VASP, 4 runs (154 atoms): 999 to 1,909 s each on 16 vCPUs (AMD EPYC, Intel Xeon)."]}